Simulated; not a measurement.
{"formula": "Ti2Pt9Cu", "space_group": "P4/mmm", "property": "Bader charges", "method": {"name": "r²SCAN, with Bader's analysis of the density", "program": "our DFT code", "known_error": "In our tests on over 100 crystals, our DFT code's and VASP's mean charges of an element differed by 0.01 e in the median, and by about 0.3 e at most, in perchlorates, where our DFT code's match a calculation with all the electrons."}, "notes": ["Sites are numbered by element in the order of the structure's list, and are given only where an element's atoms differ by 0.05 e or more.", "A Bader charge is not an oxidation state: in a salt it's usually smaller, and in an alloy it also counts how the atoms share the space.", "Our own script averages the atoms' charges, and gives any maximum of the density on a bond between two like atoms of a non-metal or metalloid to those atoms.", "Electrons between the atoms, as in an electride, count as an atom's unless the density has a maximum there.", "The values leave out spin–orbit coupling."], "structure": {"cell": {"a": 3.904, "c": 11.676}, "sites": [["Ti", "2g", 0, 0, 0.3253], ["Pt", "1c", 0.5, 0.5, 0], ["Pt", "2e", 0, 0.5, 0.5], ["Pt", "2h", 0.5, 0.5, 0.3338], ["Pt", "4i", 0, 0.5, 0.1675], ["Cu", "1a", 0, 0, 0]], "relaxed_in": "r²SCAN", "starting_structure": "a calculated one from the Alexandria database"}, "values": {"mean_charges_e": {"Ti": 1.7, "Pt": -0.43, "Cu": 0.45}, "charges_of_unlike_sites_e": {"Pt1": -0.22, "Pt2": -0.52, "Pt3": -0.52, "Pt4": -0.39}, "mean_basin_volumes_Å3": {"Ti": 8.7, "Pt": 16.7, "Cu": 10.3}}, "ground_state": {"method": "r²SCAN", "program": "our DFT code", "energy_above_hull_meV_per_atom": 0, "magnetic_order": "none"}, "run_times": {"this_property": ["Our DFT code, r²SCAN single point with Bader charges (12 atoms, 486 k-points): 41 s on 4 vCPUs (AMD EPYC)."]}}